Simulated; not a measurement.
{"formula": "Zn3P2S8", "space_group": "P-4n2", "property": "an insulator's optical gap, which is its quasiparticle gap less the exciton's binding", "method": {"name": "G₀W₀ with the Bethe–Salpeter equation, starting from the crystal as relaxed in r²SCAN", "program": "dft", "as_run": ["Optical gap by G₀W₀ and the Bethe–Salpeter equation, in the DFT code, from r²SCAN's states on its structure from r²SCAN. Spin–orbit coupling, phonons and the ions' screening are left out."], "by_quantity": ["optical gap: G₀W₀ and the Bethe–Salpeter equation, for the lowest exciton, which may be dark or indirect"], "in_general": "The lowest singlet exciton's binding energy is taken off G₀W₀'s gap from r²SCAN, which copper can make 1 eV too low. Spin–orbit coupling, phonons and the ions' screening are left out. The result missed 45 measured optical gaps above 3 eV by 0.4 eV on average, against HSE06's 0.8. It was 0.3 eV too high in d⁰ and f⁰ oxides under 5 eV, probably partly because our basis is incomplete, and averaged 0.3 too low above 5 eV. The DFT code calculates the quasiparticle levels and solves the equation. Our own scripts extrapolate both in k-points and basis, subtract the binding from the gap, and use the Wannier–Mott formula for an exciton that is too wide.", "caveats": ["No parameter was fitted to measurement, but r²SCAN is G₀W₀'s usual start here because it came nearest to measured gaps in tests, which may have included this crystal."]}, "notes": ["Optical gap by G₀W₀ and the Bethe–Salpeter equation, in the DFT code, from r²SCAN's states on its structure from r²SCAN. Spin–orbit coupling, phonons and the ions' screening are left out."], "values": {"optical_gap_by_G₀W₀_and_the_Bethe–Salpeter_equation_in_eV": 3.76, "energy_of_the_lowest_direct_exciton_by_G₀W₀_and_the_Bethe–Salpeter_equation_in_eV": 3.76, "excess_of_the_least_direct_gap_over_the_band_gap_by_G₀W₀_before_the_exciton_in_eV": 0, "binding_energy_of_the_exciton_that_the_optical_gap_counts_in_eV": 0.36, "band_gap_by_G₀W₀_before_the_exciton_in_eV": 4.12, "is_found_to_have_a_dark_or_weak_lowest_exciton_with_no_bright_line_within_0.4_eV_(counted_as_no_if_its_brightness_isn't_calculated)": false}, "structure": {"cell": {"a": 7.833, "c": 9.096}, "sites": [["Zn", "2a", 0, 0, 0], ["Zn", "4h", 0, 0.5, 0.0154], ["P", "4f", 0.2423, 0.2577, 0.25], ["S", "8i", 0.0235, 0.7485, 0.8622], ["S", "8i", 0.0312, 0.237, 0.3749]], "relaxed_in": "r²SCAN", "starting_structure": "a measured one from the Crystallography Open Database"}, "notes_on_the_results": {"notes": ["Band gap by G₀W₀: 4.12 eV, direct, at Γ.", "On r²SCAN's bands, all moved by one shift, the equation binds the lowest singlet exciton by 0.37 eV below the least direct gap, with an electronic permittivity of 4.78 in the random-phase approximation, after numerical corrections to the 0.38 and 0.37 eV that meshes of 32 and 54 k-points give. On G₀W₀'s own levels, by a run on a coarse mesh, that becomes 0.36 eV.", "The lowest singlet is dark, with an oscillator strength under 0.0001 per nm³. It sets the optical gap all the same, since it can still absorb a little, by itself or with a phonon. No bright line lies below the direct gap.", "Optical gap: 3.76 eV, with a numerical error of about 0.07 eV."], "on_the_method": {"uncertainty_of_the_calculation": {"optical gap": "0.07 eV"}}}, "run_times": {"this_calculation": ["G₀W₀@r²SCAN quasiparticle energies with their ground state, 3 runs (26 atoms): from 18 s (1 k-point, 1,361 bands, 100 eV screening cutoff) to 50 s (4 k-points, 1,361 bands, 100 eV screening cutoff) on 4 vCPUs (AMD EPYC), summing to 97 s.", "G₀W₀@r²SCAN quasiparticle energies with their ground state, 2 runs (26 atoms): 25 s (1 k-point, 2,804 bands, 165 eV screening cutoff) and 41 s (8 k-points, 1,361 bands, 100 eV screening cutoff) on 16 vCPUs (AMD EPYC).", "G₀W₀@r²SCAN quasiparticle energies with their ground state (26 atoms, 1 k-point, 5,431 bands, 260 eV screening cutoff): 1.7 min on 60 vCPUs (AMD EPYC).", "r²SCAN single point with band energies (26 atoms, 3×3×3 k-mesh, bands at 1 k-point): 12 s on 4 vCPUs (AMD EPYC).", "r²SCAN single point with band energies, 2 runs (26 atoms, 64 k-points): 11 s (bands at 9 k-points) and 32 s (bands at 53 k-points) on 16 vCPUs (AMD EPYC).", "r²SCAN DFPT permittivity and Born charges with their ground state (26 atoms, 54 k-points, 96-point k-mesh for the field's response in a reduced basis): 6.2 min on 16 vCPUs (Intel Xeon).", "BSE@r²SCAN singlet and triplet excitons with their ground state and RPA screening, 4 runs (26 atoms, 15 valence and 11 conduction bands, 448 empty bands in the screening, 50 eV screening cutoff): from 53 s (8 k-points) to 5.1 min (54 k-points) on 16 vCPUs, summing to 9.9 min.", "BSE@r²SCAN singlet and triplet excitons with their ground state and RPA screening (26 atoms, 8 k-points, 78 valence and 43 conduction bands, 1,463 empty bands in the screening, 110 eV screening cutoff): 8.9 min on 32 vCPUs (Intel Xeon).", "BSE@G₀W₀@r²SCAN singlet exciton with its quasiparticle energies and ground state (26 atoms, 32 k-points, 15 valence and 11 conduction bands, 1,267 empty bands in the screening, 100 eV screening cutoff): 39 min on 16 vCPUs (AMD EPYC).", "Together these used 22 vCPU-hours."]}}